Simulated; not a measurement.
{"formula": "FeTi3Te6", "space_group": "R-3", "property": "magnetocrystalline anisotropy and orbital moments", "method": {"name": "r²SCAN with spin–orbit coupling, in the projected form, by second variation, summed by tetrahedra", "program": "dft", "known_error": "On 20 ferromagnetic metals in our tests, given their measured structures and orders, it had the measured easy direction for 16 and the anisotropy constant within a factor of two for 10, but another order can reverse its sign. r²SCAN has no unique form for spins that can tilt. On 60 random magnets with small cells, in the DFT code but with smearing, older PAW data and coarser k-meshes, the spin–orbit part in its multicollinear form, which we trust less, differed from the projected form's by a median of 21%, and had the other sign for 6. In the projected form, second variation came within 10% of self-consistent runs for 56 of the 58 of those that had both."}, "notes": ["The anisotropy is for 0 K, and includes the dipolar energy. We haven't tested the orbital moments against measurements.", "The remaining notes are on the crystal's structure and ground state.", "r²SCAN can give a metal moments that are too large, or that the real one lacks, and can choose the wrong order.", "r²SCAN puts the magnetic metals Cr, Fe and Co too low in energy beside many of their compounds, so this crystal's energy above the hull may be too high."], "values": {"anisotropy_constant_MJ_per_m3": 2.51, "anisotropy_energy_meV_per_magnetic_atom": 0.99, "easy_axis": "c", "direction_is_clear_of_the_k_point_error": true, "spin_magnetisation_T": 0.09, "orbital_moments_μB": {"spins along c": {"Fe": 0.124, "Ti1": -0.007, "Ti2": -0.009, "Te": 0.005}, "spins along a": {"Fe": 0.099, "Ti1": -0.004, "Ti2": -0.006, "Te": 0.008}}}, "structure": {"cell": {"a": 6.788, "c": 19.05}, "sites": [["Fe", "3a", 0, 0, 0], ["Ti", "3b", 0, 0, 0.5], ["Ti", "6c", 0, 0, 0.1613], ["Te", "18f", 0.0022, 0.342, 0.9195]], "relaxed_in": "r²SCAN", "starting_structure": "a guess, made by putting other elements into a known structure and scaling its cell"}, "ground_state": {"method": "r²SCAN", "program": "dft", "energy_above_hull_meV_per_atom": 62, "magnetic_order": "ferrimagnetic"}, "notes_on_the_results": {"notes": ["In the calculated order, spins are opposed in all of the Fe–Ti2 pairs at 3.07 Å and in none of the Ti1–Ti2 pairs at 3.92 Å. An element's sites are numbered as they come in the structure. The real crystal's pattern can be another.", "Spin–orbit coupling is added to the collinear state by second variation. In r²SCAN the spin moments within atomic spheres are Fe 3.28, Ti1 −0.62, Ti2 −0.53, Te 0.09 μB. The magnetic atoms are taken to be those of Fe, Ti1 and Ti2.", "The easy axis is c. Spins at right angles to it, along a, cost 0.99 meV per magnetic atom more, so K = 2.51 MJ/m³, to within about 0.08 from the k-points and how they are summed.", "In meV per magnetic atom, the energy along a less that along c is made of +0.96 from spin–orbit coupling in second variation with smearing, +0.04 from removing the smearing and −0.01 from the dipolar fields between the atoms (without a sample's shape). Half the change in each element's spin–orbit energy is Fe −0.02, Ti +0.03, Te +0.79. That splits what two elements cause together equally between them, and would add up to the first part if second order were exact.", "Orbital moments are means over a site's atoms, projected on orthogonalised (Löwdin) atomic orbitals, in second variation, and positive where parallel to the atom's spin.", "The anisotropy field 2|K|/M would be 69.7 T and the hardness 19.62, but no field, magnetic hardness or energy product is given as a value where μ₀M is under 0.2 T.", "The dipolar part is summed over the spin density of the run without spin–orbit coupling. It leaves out each atom's field on itself, taking an atom to be all the points that lie nearest to it.", "In its projected form, r²SCAN sees the spin density only along the direction that is being tested, so a tilt of the spins away from that direction has no exchange field.", "The finest k-mesh has 5,292 points. The directions' energies are summed on it by tetrahedra, which have no smearing but converge more slowly with the k-mesh. The density, the spin and orbital moments and the elements' shares have a Gaussian smearing of 0.1 eV. The PAW data and the cutoff, of 561 eV, are the defaults of the DFT code."]}, "run_times": {"this_property": ["r²SCAN single point (10 atoms, 196 k-points, spin-polarised): 19 s on 8 vCPUs (Intel Xeon).", "NumPy and SciPy, dipolar sum over the spin density: 5 s on 8 vCPUs (Intel Xeon).", "r²SCAN single point with force-theorem magnetic anisotropy, continued from the converged state, 2 runs (10 atoms, 196 k-points, spin-polarised): 2.2 min (1,568-point k-mesh for the non-self-consistent bands) and 6.3 min (5,292-point k-mesh for the non-self-consistent bands) on 8 vCPUs (Intel Xeon).", "Together these used 71 vCPU-minutes."]}}